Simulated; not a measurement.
{"formula": "Ra2La4CuPtO10", "space_group": "Cmmm", "property": "orbital make-up of the electronic states", "method": {"name": "r²SCAN+U (U = 3 eV on Cu), with Löwdin's projections of the states", "program": "our DFT code", "known_error": "In our tests on eleven compounds of Cr to Ni, VASP's U, which acts on other orbitals than our DFT code's, gave the d states 1 to 9 points more of the valence edge, in one made the lowest empty state another band's, and moved the d states' centre up by up to 0.4 eV and the anion's p down by up to 0.6 in the five where those were compared, while another choice of orbitals often changes a share by 10 to 60% of itself."}, "notes": ["Our DFT code projects the states on free atoms' orbitals, made orthogonal by Löwdin's method, and our own script averages over energy, so counts and shares are approximate.", "A shell's centre is the mean energy of the middle 80% of its filled states, over all its element's atoms, and its marks are the means around their 10% and 90% points. Its count includes its share of the bonds, so a formally empty shell has one too.", "What a shell has below the lowest energy that is counted, as in the 2s bands of N, O and F, is left out, so its count can be short.", "Energies are from the valence-band top, and states are counted down to −12 eV. A shell may have gaps between its marks, so its centre is a mean and needn't be a level. Weight in a distant band can pull a mark far out, and the centre too.", "The U lowers the filled states of the shell that it acts on and raises the empty ones, so these figures depend on its size.", "The shares of the highest filled and the lowest empty state are means over any states that are degenerate with them. Those within 0.3 eV can differ, since a flatter band nearby can outweigh that state.", "The rest of the states lies in shells that aren't named, such as most elements' outer s, or in no orbital, as between the atoms. Most metals' empty p shells aren't projected on, so their neighbours' counts and shares take in part of that weight.", "The empty d shell of Ra is projected on for the shares, and not for the counts.", "The d shells of Ra and La are wide enough to take in part of the neighbours' states, so their weight in the filled states can be too high.", "The f shell of La is empty in the free atom, so its count is mixed in from other states, and its weight in the filled states depends much on the projection.", "These states are calculated without spin–orbit coupling, which would split Pt 5d.", "The remaining notes are on the crystal's structure and ground state.", "Nearly all the compounds of Ra from which the hull is built are copies of like elements' compounds, so a missing competing phase is likelier than usual.", "In our tests on ten oxides and oxychlorides of divalent Cu, the gap in r²SCAN with a U missed measured ones by 0.4 eV on average, and was from 1.0 too narrow to 0.4 too wide.", "With spin–orbit coupling a gap in r²SCAN+U is usually too narrow, so it needn't be nearer the real one than the gap without.", "r²SCAN+U can choose the wrong magnetic order, or give one to a crystal that really has none.", "Where Cu is beyond divalent, the gap and the moments can be false: r²SCAN with a U gave both to LaCuO₃, whose films are paramagnetic metals (Wang et al., arXiv:2504.07369, 2025)."], "caution": "The crystal's structure or ground state is in some doubt; see the notes after the results.", "values": {"filled_shells": {"La 5d": {"electrons_per_atom": 1.2, "centre_eV": -3.05, "lower_mark_eV": -5.5, "upper_mark_eV": -1.4}, "La 4f": {"electrons_per_atom": 0.2, "centre_eV": -2.13, "lower_mark_eV": -4.1, "upper_mark_eV": -0.7}, "Cu 3d": {"electrons_per_atom": 9.2, "centre_eV": -4.29, "lower_mark_eV": -5.6, "upper_mark_eV": -2.2}, "Pt 5d": {"electrons_per_atom": 8.3, "centre_eV": -2.47, "lower_mark_eV": -5.4, "upper_mark_eV": -0.3}, "O 2p": {"electrons_per_atom": 4.9, "centre_eV": -2.59, "lower_mark_eV": -4.8, "upper_mark_eV": -1.1}}, "shares_within_0.3_eV_of_the_valence_band_top_percent": {"Pt 5d": 45, "O 2p": 45, "La 5d": 2, "La 4f": 2, "Cu 3d": 2, "Ra 6d": 2, "the rest": 2}, "shares_within_0.3_eV_of_the_conduction_band_bottom_percent": {"Cu 3d": 55, "O 2p": 32, "La 5d": 5, "La 4f": 2, "the rest": 6}, "shares_of_the_highest_filled_state_percent": {"Pt 5d": 52, "O 2p": 42, "La 5d": 2, "La 4f": 2, "the rest": 2}, "shares_of_the_lowest_empty_state_percent": {"Cu 3d": 54, "O 2p": 32, "La 5d": 5, "La 4f": 2, "the rest": 7}, "other_spins_edge_below_the_valence_band_top_eV": 0.01, "other_spins_edge_above_the_conduction_band_bottom_eV": 1.09, "top_and_bottom_have_opposite_spins": false}, "structure": {"cell": {"a": 9.737, "b": 9.83, "c": 5.947}, "sites": [["Ra", "4e", 0.25, 0.25, 0], ["La", "4h", 0.173, 0, 0.5], ["La", "4j", 0, 0.3223, 0.5], ["Cu", "2a", 0, 0, 0], ["Pt", "2b", 0.5, 0, 0], ["O", "4f", 0.25, 0.25, 0.5], ["O", "8n", 0, 0.1358, 0.2417], ["O", "8o", 0.3583, 0, 0.2468]], "relaxed_in": "r²SCAN+U (U = 3 eV on Cu)", "starting_structure": "a guess, made by putting other elements into another crystal's structure, with its cell estimated from like compounds, by learned potentials and a fit to DFT's volumes"}, "ground_state": {"method": "r²SCAN+U", "program": "our DFT code", "energy_above_hull_meV_per_atom": 0, "magnetic_order": "ferromagnetic", "kind_of_order_is_decided_in_this_method": false}, "notes_on_the_results": {"notes": ["The remaining notes are on the crystal's structure and ground state.", "The magnetic order is undecided, since the lowest states are too close to rank with confidence.", "The electrons with a U may settle in several states, and this is the lowest that a search found in this cell."]}, "run_times": {"this_property": ["Our DFT code, r²SCAN+U single point with density of states, 2 runs (18 atoms, 80 k-points, 640-point k-mesh for the density of states, spin-polarised): 1.8 to 2.3 min each on 16 vCPUs (Intel Xeon).", "Of these, the runs added for the analysis of the shells (methods run: r²SCAN+U) used 28 vCPU-minutes.", "Of these, the runs added for the analysis of the band edges (methods run: r²SCAN+U) used 36 vCPU-minutes.", "A calculation may also rest on runs that weren't added for it."]}}